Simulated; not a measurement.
{"series": "A radical breaks one of a surface atom's bonds (the etchant: F; the surface: Si(111), with one H on each top Si atom; the site: 1; the atom's end groups at first: F; the atom that the radical attacks: the reacting one; the kind of bond: one to the solid; the earlier steps' gas: HF)", "what_changes": "the number of earlier steps on that atom", "about": "These values are gathered from the members' own records, and the series may have further members that aren't given here. A pair of members is compared in the methods that have both. The methods disagree on it if two put it in opposite orders, each by more than any stated margin, and it's otherwise too close to tell if one is within that margin. Signs are counted likewise. A percentage is null where the mean size is within the margin. Agreement between methods doesn't show that they're right.", "quantities": [{"quantity": "the largest rise on the whole way from the reactants to the products, any desorption included, in eV", "methods_and_checks": [{"for": ["0, (*Si)₃SiF, bond to *Si (a back bond)", "2, (*Si)SiF₃, bond to *Si (a back bond)"], "about": "Plane-wave PAW DFT on slabs in the DFT code, with no zero-point terms. A learned potential proposed the structures, r²SCAN+rVV10 converged them, and any other method is a single point on those. For five abstractions of H from silanes and germane by H or Br atoms in the gas, whose measured activation energies are 0.03 to 0.22 eV, r²SCAN+rVV10 and HSE06-D3(BJ) gave no barrier, and CCSD(T) on r²SCAN+rVV10's paths was 67% too low, so all missed our mark. The highest step of one atom's removal didn't predict the measured activation energies of eight whole etches of Si and SiO₂, and missed our mark. Three of those, all by halogens or their atoms, had a stage for which no path to a stable product was found, and the other five were off by 0.8 eV on average (about 80%). RPBE has no dispersion term, so can put a state that dispersion binds, as it does a large adsorbed molecule, far too high. The methods' agreement is therefore also counted without it."}, {"for": ["1, (*Si)₂SiF₂, bond to *Si (a back bond)"], "about": "Plane-wave PAW DFT on slabs in the DFT code, with no zero-point terms. A learned potential proposed the structures, r²SCAN+rVV10 converged them, and any other method is a single point on those. For five abstractions of H from silanes and germane by H or Br atoms in the gas, whose measured activation energies are 0.03 to 0.22 eV, r²SCAN+rVV10 and HSE06-D3(BJ) gave no barrier, and CCSD(T) on r²SCAN+rVV10's paths was 67% too low, so all missed our mark. The highest step of one atom's removal didn't predict the measured activation energies of eight whole etches of Si and SiO₂, and missed our mark. Three of those, all by halogens or their atoms, had a stage for which no path to a stable product was found, and the other five were off by 0.8 eV on average (about 80%). RPBE has no dispersion term, so can put a state that dispersion binds, as it does a large adsorbed molecule, far too high. The methods' agreement is therefore also counted without it. A value “on a cluster” is a hybrid's on the slab, corrected to the named method on a cluster that is cut from it, and so isn't independent of that hybrid's."}], "members": [{"member": "0, (*Si)₃SiF, bond to *Si (a back bond)", "note": "The etchant first binds elsewhere (Si47–F73), so the path starts from there. One of its states has partly filled levels, and so no true spin state."}, {"member": "1, (*Si)₂SiF₂, bond to *Si (a back bond)", "note": "No saddle was found. Its own record lists a doubt. Its path was found by leading the etchant in along one line, and a free one may react elsewhere first.", "r²SCAN+rVV10": 0.0}, {"member": "2, (*Si)SiF₃, bond to *Si (a back bond)", "note": "No saddle was found. Its own record lists a doubt. Earlier steps left its group in a pit, and the value includes the relief of any strain there.", "r²SCAN+rVV10": 0.2, "HSE06-D3(BJ)": 0.23, "RPBE": 0.0}]}, {"quantity": "the reaction energy, in eV", "methods_and_checks": [{"for": ["0, (*Si)₃SiF, bond to *Si (a back bond)", "2, (*Si)SiF₃, bond to *Si (a back bond)"], "about": "Plane-wave PAW DFT on slabs in the DFT code, with no zero-point terms. A learned potential proposed the structures, r²SCAN+rVV10 converged them, and any other method is a single point on those. For five abstractions of H from silanes and germane by H or Br atoms in the gas, whose measured activation energies are 0.03 to 0.22 eV, r²SCAN+rVV10 and HSE06-D3(BJ) gave no barrier, and CCSD(T) on r²SCAN+rVV10's paths was 67% too low, so all missed our mark. The highest step of one atom's removal didn't predict the measured activation energies of eight whole etches of Si and SiO₂, and missed our mark. Three of those, all by halogens or their atoms, had a stage for which no path to a stable product was found, and the other five were off by 0.8 eV on average (about 80%). RPBE has no dispersion term, so can put a state that dispersion binds, as it does a large adsorbed molecule, far too high. The methods' agreement is therefore also counted without it."}, {"for": ["1, (*Si)₂SiF₂, bond to *Si (a back bond)"], "about": "Plane-wave PAW DFT on slabs in the DFT code, with no zero-point terms. A learned potential proposed the structures, r²SCAN+rVV10 converged them, and any other method is a single point on those. For five abstractions of H from silanes and germane by H or Br atoms in the gas, whose measured activation energies are 0.03 to 0.22 eV, r²SCAN+rVV10 and HSE06-D3(BJ) gave no barrier, and CCSD(T) on r²SCAN+rVV10's paths was 67% too low, so all missed our mark. The highest step of one atom's removal didn't predict the measured activation energies of eight whole etches of Si and SiO₂, and missed our mark. Three of those, all by halogens or their atoms, had a stage for which no path to a stable product was found, and the other five were off by 0.8 eV on average (about 80%). RPBE has no dispersion term, so can put a state that dispersion binds, as it does a large adsorbed molecule, far too high. The methods' agreement is therefore also counted without it. A value “on a cluster” is a hybrid's on the slab, corrected to the named method on a cluster that is cut from it, and so isn't independent of that hybrid's."}], "members": [{"member": "0, (*Si)₃SiF, bond to *Si (a back bond)", "note": "Its own record lists a doubt. One of its states has partly filled levels, and so no true spin state.", "r²SCAN+rVV10": -3.54, "HSE06-D3(BJ)": -3.29, "rev-vdW-DF2": -3.65, "RPBE": -3.12}, {"member": "1, (*Si)₂SiF₂, bond to *Si (a back bond)", "note": "Its own record lists a doubt.", "r²SCAN+rVV10": -4.11, "CCSD(T) on a cluster": -4.01, "HSE06-D3(BJ)": -3.88, "rev-vdW-DF2": -4.17, "RPBE": -3.75, "ωB97M-V on a cluster": -4.0}, {"member": "2, (*Si)SiF₃, bond to *Si (a back bond)", "note": "Its own record lists a doubt. Earlier steps left its group in a pit, and the value includes the relief of any strain there.", "r²SCAN+rVV10": -4.59, "HSE06-D3(BJ)": -4.38, "rev-vdW-DF2": -4.69, "RPBE": -5.02}], "agreement": {"margin": 0.03, "all methods but RPBE and CCSD(T) on a cluster and ωB97M-V on a cluster": {"on_each_member's_sign": {"agree": 3, "disagree": 0}, "on_each_pair's_order": {"agree": 3, "disagree": 0}}, "all methods": {"on_each_member's_sign": {"agree": 3, "disagree": 0}, "on_each_pair's_order": {"agree": 3, "disagree": 0}}, "HSE06-D3(BJ) against r²SCAN+rVV10": {"on_each_member's_sign": {"agree": 3, "disagree": 0}, "on_each_pair's_order": {"agree": 3, "disagree": 0}, "mean_difference": 0.23, "mean_absolute_difference_as_percent_of_the_mean_size": 5.6, "mean_absolute_difference_in_changes_between_members_as_percent_of_their_mean_size": 3.8}, "rev-vdW-DF2 against r²SCAN+rVV10": {"on_each_member's_sign": {"agree": 3, "disagree": 0}, "on_each_pair's_order": {"agree": 3, "disagree": 0}, "mean_difference": -0.09, "mean_absolute_difference_as_percent_of_the_mean_size": 2.2, "mean_absolute_difference_in_changes_between_members_as_percent_of_their_mean_size": 4.8}, "RPBE against r²SCAN+rVV10": {"on_each_member's_sign": {"agree": 3, "disagree": 0}, "on_each_pair's_order": {"agree": 3, "disagree": 0}, "mean_difference": 0.117, "mean_absolute_difference_as_percent_of_the_mean_size": 9.9, "mean_absolute_difference_in_changes_between_members_as_percent_of_their_mean_size": 81.0}}}]}